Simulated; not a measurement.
{"formula": "AuV2O6", "space_group": "C2/c", "property": "orbital make-up of the electronic states", "method": {"name": "r²SCAN+U (U = 1 eV on V), with Löwdin's projections of the states", "program": "our DFT code", "known_error": "In our tests on eleven compounds of Cr to Ni, VASP's U, which acts on other orbitals than our DFT code's, gave the d states 1 to 9 points more of the valence edge, in one made the lowest empty state another band's, and moved the d states' centre up by up to 0.4 eV and the anion's p down by up to 0.6 in the five where those were compared, while another choice of orbitals often changes a share by 10 to 60% of itself."}, "notes": ["Our DFT code projects the states on free atoms' orbitals, made orthogonal by Löwdin's method, and our own script averages over energy, so counts and shares are approximate.", "A shell's centre is the mean energy of the middle 80% of its filled states, over all its element's atoms, and its marks are the means around their 10% and 90% points. Its count includes its share of the bonds, so a formally empty shell has one too.", "What a shell has below the lowest energy that is counted, as in the 2s bands of N, O and F, is left out, so its count can be short.", "Energies are from the valence-band top, and states are counted down to −12 eV. A shell may have gaps between its marks, so its centre is a mean and needn't be a level. Weight in a distant band can pull a mark far out, and the centre too.", "The U lowers the filled states of the shell that it acts on and raises the empty ones, so these figures depend on its size.", "The shares of the highest filled and the lowest empty state are means over any states that are degenerate with them. Those within 0.3 eV can differ, since a flatter band nearby can outweigh that state.", "The rest of the states lies in shells that aren't named, such as most elements' outer s, or in no orbital, as between the atoms. Most metals' empty p shells aren't projected on, so their neighbours' counts and shares take in part of that weight.", "These states are calculated without spin–orbit coupling, which would split Au 5d.", "The remaining notes are on the crystal's structure and ground state.", "r²SCAN+U can choose the wrong magnetic order, or give one to a crystal that really has none."], "caution": "The crystal's structure or ground state is in some doubt; see the notes after the results.", "values": {"filled_shells": {"Au 5d": {"electrons_per_atom": 9.0, "centre_eV": -3.72, "lower_mark_eV": -6.5, "upper_mark_eV": -1.6}, "V 3d": {"electrons_per_atom": 2.9, "centre_eV": -4.81, "lower_mark_eV": -6.3, "upper_mark_eV": -2.1}, "O 2p": {"electrons_per_atom": 4.8, "centre_eV": -4.15, "lower_mark_eV": -6.2, "upper_mark_eV": -2.0}}, "shares_within_0.3_eV_of_the_valence_band_top_percent": {"Au 5d": 35, "O 2p": 30, "V 3d": 28, "the rest": 7}, "shares_within_0.3_eV_of_the_conduction_band_bottom_percent": {"Au 5d": 36, "V 3d": 30, "O 2p": 27, "the rest": 8}, "shares_of_the_highest_filled_state_percent": {"O 2p": 36, "Au 5d": 36, "V 3d": 22, "the rest": 7}, "shares_of_the_lowest_empty_state_percent": {"V 3d": 40, "Au 5d": 33, "O 2p": 20, "the rest": 8}}, "structure": {"cell": {"a": 12.216, "b": 8.086, "c": 5.919, "beta": 117.43}, "sites": [["Au", "4e", 0, 0.1793, 0.25], ["V", "8f", 0.2246, 0.3964, 0.2287], ["O", "8f", 0.1248, 0.1444, 0.6274], ["O", "8f", 0.1531, 0.2121, 0.1857], ["O", "8f", 0.178, 0.4865, 0.923]], "relaxed_in": "r²SCAN+U (U = 1 eV on V)", "starting_structure": "a calculated one from the Alexandria database"}, "ground_state": {"method": "r²SCAN+U", "program": "our DFT code", "energy_above_hull_meV_per_atom": 93, "magnetic_order": "antiferromagnetic"}, "notes_on_the_results": {"notes": ["The remaining notes are on the crystal's structure and ground state.", "Another structure of this formula, one built by analogy with a form of CuV₂O₆, in space group P-1, lies 41 meV per atom below the crystal.", "The ground state's band edges weren't searched for again with spin–orbit coupling, so its gap with that may be too wide.", "The crystal has moments on Au, which has no U, and in our tests on such compounds the gap in r²SCAN+U was typically a third of HSE06's."]}, "run_times": {"this_property": ["Our DFT code, r²SCAN+U single point with density of states (36 atoms, 60 k-points, 350-point k-mesh for the density of states, spin-polarised): 4.2 min on 16 vCPUs (AMD EPYC)."]}}